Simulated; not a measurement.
{"material": "amorphous Nd₀.₉Si₀.₁O₁.₅₅ on GaN", "family": "amorphous insulators on GaN and silicon carbide", "design": {"channel": "GaN", "host": "Nd", "guest": "Si", "share": 0.1, "nitrogen": 0}, "what": "one periodic stack of amorphous Nd₀.₉Si₀.₁O₁.₅₅ and GaN(0001), with two interfaces", "formula": "Ga120Nd36H18N120O71Si4", "method": "Quenched from the melt with the learned potential PET-MAD, and partly relaxed in r²SCAN (our DFT code) with the channel's inner planes held. The barriers use this stack's line-up, HSE06 edges for the channel, and dielectric-dependent PBE0 edges for the vibrating glass. The channel is two mirrored halves, whose backs are capped with hydrogen and face each other across a gap.", "check_against_measurements": {"summary": "Barriers for holes were compared with 18 photoemission values from three groups, mostly of simple oxides on GaN. A change of insulator within one group's values was 0.63 eV off, against 1.03 eV for predicting no change, but among the metal oxides alone it was hardly better than predicting no change. Barriers for electrons failed the same check (1.6 eV off, no better than no change), and oxynitrides, the interface's own dipole and the other properties are unchecked.", "properties": {"barrier for holes": {"bar": "missed, with an error in a change of 0.63 eV, where 0.5 was allowed and predicting no change gives 1.03", "least_change_taken_as_resolved": "0.65 eV"}}, "failed": {"barrier for electrons": "an error in a change of 1.63 eV, against a bar of 0.50 and 1.60 for predicting no change"}}, "known_limit": "Against 12 measured cases on GaN and SiC, ten of this method's conduction edges were within about 0.8 eV, as often high as low. MgO's was about 3 eV too low, and that of an oxide of Al and Ti 1.5 eV too high. So a change in the barrier for electrons between insulators was no better than predicting none. Where our DFT code holds a lanthanide's 4f shell in the core, it uses pslibrary's PAW files with an added f projector. That projector was set by agreement with VASP, so a repeat in VASP isn't wholly independent.", "caveats": ["The learned potential treated Nd as La. DFT has Nd with its 4f shell in the core, so the edges leave out any 4f levels.", "By our own rule, a cell is partly crystallised if its cations' strongest Bragg peak is over half a perfect crystal's. Glassy ones have 0.15 to 0.4 of it, and some lie between.", "The hybrid's gaps of these glasses can miss those of real films by about 2 eV either way. Silica's is 9.9 eV against a measured 8.9 (Afanas'ev and Stesmans, 2000), and MgO's barriers on GaN are 2.3 eV for holes and 0.1 for electrons, against a measured 1.2 and 2.8 (Supardan and colleagues, 2019)."], "quench_ps": 13.8, "partly_crystallised": false, "strongest_bragg_peak_of_the_cations": 0.211, "barriers_ev": {"electrons": 2.063, "holes": 0.074}, "r2scan_gap_at_one_k_point_ev": 1.884, "largest_force_left_ev_angstrom": 0.439, "structure_from_learned_potential": {"lattice_angstrom": [[9.567, 5.524, 0.0], [-9.567, 5.524, 0.0], [0.0, 0.0, 49.072]], "sites_fractional": [["Ga", 0.9979, 0.5035, 0.5709], ["Ga", 0.1649, 0.8334, 0.5625], ["Ga", 0.0014, 0.006, 0.5728], ["Ga", 0.1706, 0.3328, 0.561], ["Ga", 0.3298, 0.663, 0.5728], ["Ga", 0.3315, 0.1593, 0.5716], ["Ga", 0.5022, 0.4982, 0.5721], ["Ga", 0.6678, 0.8338, 0.5742], ["Ga", 0.4977, 0.9952, 0.573], ["Ga", 0.6651, 0.3303, 0.5751], ["Ga", 0.8309, 0.665, 0.5728], ["Ga", 0.8357, 0.167, 0.5724], ["N", 0.1667, 0.6662, 0.5577], ["N", 0.3353, 0.9971, 0.5571], ["N", 0.1685, 0.1644, 0.5573], ["N", 0.3371, 0.5018, 0.5576], ["N", 0.4983, 0.8286, 0.5598], ["N", 0.499, 0.329, 0.5595], ["N", 0.6667, 0.6675, 0.5594], ["N", 0.8326, 0.9996, 0.5591], ["N", 0.6659, 0.1648, 0.5602], ["N", 0.8289, 0.4975, 0.5591], ["N", 0.9977, 0.8354, 0.5588], ["N", 0.0024, 0.3361, 0.5583], ["Ga", 0.1672, 0.6646, 0.5176], ["Ga", 0.3364, 0.0018, 0.5174], ["Ga", 0.1668, 0.1632, 0.5173], ["Ga", 0.3373, 0.5035, 0.5175], ["Ga", 0.5008, 0.8333, 0.5197], ["Ga", 0.501, 0.3333, 0.5196], ["Ga", 0.6668, 0.6676, 0.5195], ["Ga", 0.8322, 0.9994, 0.5194], ["Ga", 0.6662, 0.167, 0.5198], ["Ga", 0.8312, 0.4992, 0.5193], ["Ga", 0.9967, 0.8331, 0.5181], ["Ga", 0.997, 0.3331, 0.5177], ["N", 0.0, 0.5, 0.5058], ["N", 0.1667, 0.8333, 0.5058], ["N", 0.0, 0.0, 0.5058], ["N", 0.1667, 0.3333, 0.5058], ["N", 0.3333, 0.6667, 0.5058], ["N", 0.3333, 0.1667, 0.5058], ["N", 0.5, 0.5, 0.5058], ["N", 0.6667, 0.8333, 0.5058], ["N", 0.5, 0.0, 0.5058], ["N", 0.6667, 0.3333, 0.5058], ["N", 0.8333, 0.6667, 0.5058], ["N", 0.8333, 0.1667, 0.5058], ["Ga", 0.0, 0.5, 0.4659], ["Ga", 0.1667, 0.8333, 0.4659], ["Ga", 0.0, 0.0, 0.4659], ["Ga", 0.1667, 0.3333, 0.4659], ["Ga", 0.3333, 0.6667, 0.4659], ["Ga", 0.3333, 0.1667, 0.4659], ["Ga", 0.5, 0.5, 0.4659], ["Ga", 0.6667, 0.8333, 0.4659], ["Ga", 0.5, 0.0, 0.4659], ["Ga", 0.6667, 0.3333, 0.4659], ["Ga", 0.8333, 0.6667, 0.4659], ["Ga", 0.8333, 0.1667, 0.4659], ["N", 0.1667, 0.6667, 0.4529], ["N", 0.3333, 1.0, 0.4529], ["N", 0.1667, 0.1667, 0.4529], ["N", 0.3333, 0.5, 0.4529], ["N", 0.5, 0.8333, 0.4529], ["N", 0.5, 0.3333, 0.4529], ["N", 0.6667, 0.6667, 0.4529], ["N", 0.8333, 1.0, 0.4529], ["N", 0.6667, 0.1667, 0.4529], ["N", 0.8333, 0.5, 0.4529], ["N", 0.0, 0.8333, 0.4529], ["N", 1.0, 0.3333, 0.4529], ["Ga", 0.1667, 0.6667, 0.413], ["Ga", 0.3333, 1.0, 0.413], ["Ga", 0.1667, 0.1667, 0.413], ["Ga", 0.3333, 0.5, 0.413], ["Ga", 0.5, 0.8333, 0.413], ["Ga", 0.5, 0.3333, 0.413], ["Ga", 0.6667, 0.6667, 0.413], ["Ga", 0.8333, 1.0, 0.413], ["Ga", 0.6667, 0.1667, 0.413], ["Ga", 0.8333, 0.5, 0.413], ["Ga", 0.0, 0.8333, 0.413], ["Ga", 1.0, 0.3333, 0.413], ["N", 0.0, 0.5, 0.3999], ["N", 0.1667, 0.8333, 0.3999], ["N", 0.0, 0.0, 0.3999], ["N", 0.1667, 0.3333, 0.3999], ["N", 0.3333, 0.6667, 0.3999], ["N", 0.3333, 0.1667, 0.3999], ["N", 0.5, 0.5, 0.3999], ["N", 0.6667, 0.8333, 0.3999], ["N", 0.5, 0.0, 0.3999], ["N", 0.6667, 0.3333, 0.3999], ["N", 0.8333, 0.6667, 0.3999], ["N", 0.8333, 0.1667, 0.3999], ["Ga", 0.0, 0.5, 0.3601], ["Ga", 0.1667, 0.8333, 0.3601], ["Ga", 0.0, 0.0, 0.3601], ["Ga", 0.1667, 0.3333, 0.3601], ["Ga", 0.3333, 0.6667, 0.3601], ["Ga", 0.3333, 0.1667, 0.3601], ["Ga", 0.5, 0.5, 0.3601], ["Ga", 0.6667, 0.8333, 0.3601], ["Ga", 0.5, 0.0, 0.3601], ["Ga", 0.6667, 0.3333, 0.3601], ["Ga", 0.8333, 0.6667, 0.3601], ["Ga", 0.8333, 0.1667, 0.3601], ["N", 0.1667, 0.6667, 0.347], ["N", 0.3333, 1.0, 0.347], ["N", 0.1667, 0.1667, 0.347], ["N", 0.3333, 0.5, 0.347], ["N", 0.5, 0.8333, 0.347], ["N", 0.5, 0.3333, 0.347], ["N", 0.6667, 0.6667, 0.347], ["N", 0.8333, 1.0, 0.347], ["N", 0.6667, 0.1667, 0.347], ["N", 0.8333, 0.5, 0.347], ["N", 0.0, 0.8333, 0.347], ["N", 1.0, 0.3333, 0.347], ["H", 0.3333, 1.0, 0.3262], ["H", 0.1667, 0.1667, 0.3262], ["H", 0.3333, 0.5, 0.3262], ["H", 0.5, 0.8333, 0.3262], ["H", 0.6667, 0.6667, 0.3262], ["H", 0.6667, 0.1667, 0.3262], ["H", 0.8333, 0.5, 0.3262], ["H", 0.0, 0.8333, 0.3262], ["H", 1.0, 0.3333, 0.3262], ["Ga", 0.0013, 0.4988, 0.9995], ["Ga", 0.1682, 0.8343, 0.9983], ["Ga", 0.0005, 0.9987, 0.007], ["Ga", 0.1684, 0.3322, 0.9996], ["Ga", 0.334, 0.6658, 0.0072], ["Ga", 0.3332, 0.16, 0.9976], ["Ga", 0.5034, 0.4992, 0.0007], ["Ga", 0.6676, 0.8328, 0.9994], ["Ga", 0.4996, 0.9984, 0.999], ["Ga", 0.6664, 0.332, 0.0069], ["Ga", 0.8307, 0.666, 0.9977], ["Ga", 0.8391, 0.1704, 0.9987], ["N", 0.1667, 0.6676, 0.0131], ["N", 0.3338, 0.9974, 0.0129], ["N", 0.17, 0.1654, 0.013], ["N", 0.3354, 0.4987, 0.0135], ["N", 0.5019, 0.8338, 0.0134], ["N", 0.4965, 0.3276, 0.0134], ["N", 0.6686, 0.6679, 0.0133], ["N", 0.8334, 0.0011, 0.0131], ["N", 0.6687, 0.1646, 0.0127], ["N", 0.834, 0.5014, 0.0127], ["N", 0.9993, 0.8298, 0.0127], ["N", 0.0033, 0.3344, 0.0133], ["Ga", 0.1653, 0.6671, 0.0535], ["Ga", 0.3333, 0.9999, 0.0524], ["Ga", 0.169, 0.1681, 0.0534], ["Ga", 0.3335, 0.4985, 0.0538], ["Ga", 0.5018, 0.835, 0.0537], ["Ga", 0.4979, 0.3321, 0.0536], ["Ga", 0.6675, 0.6672, 0.0527], ["Ga", 0.832, 0.0003, 0.0535], ["Ga", 0.667, 0.1648, 0.0534], ["Ga", 0.835, 0.502, 0.0533], ["Ga", 0.9999, 0.8311, 0.0533], ["Ga", 0.0004, 0.3334, 0.0527], ["N", 0.0, 0.5, 0.066], ["N", 0.1667, 0.8333, 0.066], ["N", 0.0, 0.0, 0.066], ["N", 0.1667, 0.3333, 0.066], ["N", 0.3333, 0.6667, 0.066], ["N", 0.3333, 0.1667, 0.066], ["N", 0.5, 0.5, 0.066], ["N", 0.6667, 0.8333, 0.066], ["N", 0.5, 0.0, 0.066], ["N", 0.6667, 0.3333, 0.066], ["N", 0.8333, 0.6667, 0.066], ["N", 0.8333, 0.1667, 0.066], ["Ga", 0.0, 0.5, 0.1059], ["Ga", 0.1667, 0.8333, 0.1059], ["Ga", 0.0, 0.0, 0.1059], ["Ga", 0.1667, 0.3333, 0.1059], ["Ga", 0.3333, 0.6667, 0.1059], ["Ga", 0.3333, 0.1667, 0.1059], ["Ga", 0.5, 0.5, 0.1059], ["Ga", 0.6667, 0.8333, 0.1059], ["Ga", 0.5, 0.0, 0.1059], ["Ga", 0.6667, 0.3333, 0.1059], ["Ga", 0.8333, 0.6667, 0.1059], ["Ga", 0.8333, 0.1667, 0.1059], ["N", 0.1667, 0.6667, 0.1189], ["N", 0.3333, 1.0, 0.1189], ["N", 0.1667, 0.1667, 0.1189], ["N", 0.3333, 0.5, 0.1189], ["N", 0.5, 0.8333, 0.1189], ["N", 0.5, 0.3333, 0.1189], ["N", 0.6667, 0.6667, 0.1189], ["N", 0.8333, 1.0, 0.1189], ["N", 0.6667, 0.1667, 0.1189], ["N", 0.8333, 0.5, 0.1189], ["N", 0.0, 0.8333, 0.1189], ["N", 1.0, 0.3333, 0.1189], ["Ga", 0.1667, 0.6667, 0.1588], ["Ga", 0.3333, 1.0, 0.1588], ["Ga", 0.1667, 0.1667, 0.1588], ["Ga", 0.3333, 0.5, 0.1588], ["Ga", 0.5, 0.8333, 0.1588], ["Ga", 0.5, 0.3333, 0.1588], ["Ga", 0.6667, 0.6667, 0.1588], ["Ga", 0.8333, 1.0, 0.1588], ["Ga", 0.6667, 0.1667, 0.1588], ["Ga", 0.8333, 0.5, 0.1588], ["Ga", 0.0, 0.8333, 0.1588], ["Ga", 1.0, 0.3333, 0.1588], ["N", 0.0, 0.5, 0.1718], ["N", 0.1667, 0.8333, 0.1718], ["N", 0.0, 0.0, 0.1718], ["N", 0.1667, 0.3333, 0.1718], ["N", 0.3333, 0.6667, 0.1718], ["N", 0.3333, 0.1667, 0.1718], ["N", 0.5, 0.5, 0.1718], ["N", 0.6667, 0.8333, 0.1718], ["N", 0.5, 0.0, 0.1718], ["N", 0.6667, 0.3333, 0.1718], ["N", 0.8333, 0.6667, 0.1718], ["N", 0.8333, 0.1667, 0.1718], ["Ga", 0.0, 0.5, 0.2117], ["Ga", 0.1667, 0.8333, 0.2117], ["Ga", 0.0, 0.0, 0.2117], ["Ga", 0.1667, 0.3333, 0.2117], ["Ga", 0.3333, 0.6667, 0.2117], ["Ga", 0.3333, 0.1667, 0.2117], ["Ga", 0.5, 0.5, 0.2117], ["Ga", 0.6667, 0.8333, 0.2117], ["Ga", 0.5, 0.0, 0.2117], ["Ga", 0.6667, 0.3333, 0.2117], ["Ga", 0.8333, 0.6667, 0.2117], ["Ga", 0.8333, 0.1667, 0.2117], ["N", 0.1667, 0.6667, 0.2247], ["N", 0.3333, 1.0, 0.2247], ["N", 0.1667, 0.1667, 0.2247], ["N", 0.3333, 0.5, 0.2247], ["N", 0.5, 0.8333, 0.2247], ["N", 0.5, 0.3333, 0.2247], ["N", 0.6667, 0.6667, 0.2247], ["N", 0.8333, 1.0, 0.2247], ["N", 0.6667, 0.1667, 0.2247], ["N", 0.8333, 0.5, 0.2247], ["N", 0.0, 0.8333, 0.2247], ["N", 1.0, 0.3333, 0.2247], ["H", 0.3333, 1.0, 0.2455], ["H", 0.1667, 0.1667, 0.2455], ["H", 0.3333, 0.5, 0.2455], ["H", 0.5, 0.8333, 0.2455], ["H", 0.6667, 0.6667, 0.2455], ["H", 0.6667, 0.1667, 0.2455], ["H", 0.8333, 0.5, 0.2455], ["H", 0.0, 0.8333, 0.2455], ["H", 1.0, 0.3333, 0.2455], ["O", 0.333, 0.1459, 0.9606], ["O", 0.5048, 0.8457, 0.9024], ["O", 0.2495, 0.4921, 0.7899], ["Nd", 0.9403, 0.7123, 0.7927], ["Nd", 0.4781, 0.6575, 0.6364], ["Nd", 0.7023, 0.3814, 0.7549], ["O", 0.8127, 0.4983, 0.703], ["O", 0.708, 0.633, 0.8177], ["Nd", 0.2365, 0.3794, 0.8608], ["Nd", 0.9018, 0.0247, 0.8203], ["Nd", 0.4411, 0.2897, 0.635], ["O", 0.418, 0.8201, 0.6625], ["O", 0.3416, 0.1349, 0.8961], ["O", 0.3089, 0.8733, 0.8526], ["O", 0.6715, 0.84, 0.6122], ["O", 0.2912, 0.8832, 0.7135], ["O", 0.1714, 0.2877, 0.9042], ["O", 0.8648, 0.1928, 0.6092], ["O", 0.3343, 0.6357, 0.8718], ["Nd", 0.3736, 0.7311, 0.7073], ["Nd", 0.6175, 0.3989, 0.8266], ["O", 0.2383, 0.7129, 0.9139], ["O", 0.7221, 0.8675, 0.8467], ["Nd", 0.0283, 0.7233, 0.7067], ["Nd", 0.0118, 0.0434, 0.8987], ["Nd", 0.6793, 0.061, 0.6369], ["O", 0.0173, 0.0316, 0.6092], ["O", 0.3969, 0.5819, 0.9211], ["O", 0.4897, 0.3368, 0.6885], ["O", 0.8303, 0.6709, 0.9606], ["O", 0.5557, 0.2167, 0.8599], ["Si", 0.366, 0.6886, 0.9042], ["Nd", 0.6093, 0.672, 0.782], ["Nd", 0.0331, 0.355, 0.9337], ["Nd", 0.6183, 0.5522, 0.7081], ["O", 0.2285, 0.1343, 0.74], ["O", 0.8446, 0.6757, 0.6099], ["O", 0.8368, 0.8709, 0.7815], ["Nd", 0.4723, 0.1158, 0.6987], ["Si", 0.5139, 0.234, 0.8912], ["Nd", 0.826, 0.3012, 0.8714], ["O", 0.5047, 0.993, 0.9623], ["O", 0.0018, 0.8521, 0.8306], ["O", 0.488, 0.4904, 0.6091], ["O", 0.9722, 0.4786, 0.9017], ["O", 0.5253, 0.1495, 0.7449], ["O", 0.5542, 0.394, 0.899], ["Nd", 0.1121, 0.6563, 0.8638], ["Si", 0.2883, 0.6585, 0.792], ["O", 0.0408, 0.1926, 0.783], ["O", 0.8411, 0.5227, 0.8542], ["Nd", 0.2468, 0.0377, 0.8452], ["O", 0.0448, 0.2385, 0.7154], ["O", 0.3577, 0.3074, 0.8328], ["O", 0.5274, 0.4117, 0.7825], ["O", 0.8075, 0.4472, 0.7961], ["Si", 0.7472, 0.8509, 0.6899], ["Nd", 0.3578, 0.3331, 0.9337], ["O", 0.0577, 0.8314, 0.7523], ["Nd", 0.6479, 0.6726, 0.9344], ["O", 0.2831, 0.3844, 0.6528], ["O", 0.0326, 0.7518, 0.6577], ["O", 0.6283, 0.8085, 0.7132], ["Nd", 0.3437, 0.9719, 0.9313], ["Nd", 0.8597, 0.5116, 0.6387], ["Nd", 0.3033, 0.9577, 0.76], ["O", 0.274, 0.0601, 0.7985], ["O", 0.9134, 0.3685, 0.7509], ["O", 0.8517, 0.1783, 0.9619], ["Nd", 0.2731, 0.8872, 0.6378], ["Nd", 0.2916, 0.269, 0.7853], ["O", 0.0389, 0.8112, 0.8896], ["O", 0.7274, 0.6097, 0.7505], ["O", 0.8767, 0.16, 0.9022], ["O", 0.3113, 0.1138, 0.6074], ["Nd", 0.9976, 0.6637, 0.9319], ["O", 0.0066, 0.5085, 0.9629], ["O", 0.6825, 0.7069, 0.6697], ["O", 0.5883, 0.1659, 0.91], ["O", 0.5176, 0.4892, 0.9645], ["O", 0.3635, 0.4912, 0.7179], ["O", 0.6611, 0.3331, 0.613], ["O", 0.1853, 0.3298, 0.9632], ["O", 0.7881, 0.9774, 0.6687], ["Nd", 0.2497, 0.2711, 0.6949], ["O", 0.9717, 0.3898, 0.6578], ["O", 0.1262, 0.5727, 0.7092], ["O", 0.8913, 0.8655, 0.7028], ["O", 0.3147, 0.0732, 0.6632], ["Nd", 0.1482, 0.4411, 0.7435], ["O", 0.1461, 0.6557, 0.8032], ["Nd", 0.8222, 0.7266, 0.8625], ["Nd", 0.9682, 0.3674, 0.8027], ["Nd", 0.9, 0.8654, 0.6379], ["O", 0.0081, 0.5128, 0.6078], ["O", 0.6693, 0.8431, 0.9626], ["Nd", 0.5139, 0.8661, 0.8511], ["O", 0.1626, 0.835, 0.9614], ["O", 0.2969, 0.6207, 0.6092], ["O", 0.8103, 0.1804, 0.828], ["O", 0.7998, 0.8436, 0.9049], ["O", 0.4772, 0.9746, 0.6101], ["O", 0.059, 0.4214, 0.848], ["O", 0.4342, 0.7426, 0.8091], ["Nd", 0.8833, 0.3196, 0.6996], ["Nd", 0.986, 0.0128, 0.7452], ["O", 0.3193, 0.7168, 0.7603], ["Nd", 0.0951, 0.3705, 0.6254], ["Nd", 0.687, 0.022, 0.9314], ["O", 0.0767, 0.1196, 0.8557], ["O", 0.6738, 0.1786, 0.6761]]}, "structure_after_r2scan": {"lattice_angstrom": [[9.567, 5.524, 0.0], [-9.567, 5.524, 0.0], [0.0, 0.0, 49.072]], "sites_fractional": [["Ga", 0.9985, 0.5051, 0.5716], ["Ga", 0.1663, 0.8345, 0.5638], ["Ga", 0.002, 0.0051, 0.5732], ["Ga", 0.1717, 0.3342, 0.5623], ["Ga", 0.3302, 0.6627, 0.5732], ["Ga", 0.3344, 0.1626, 0.573], ["Ga", 0.5039, 0.5012, 0.573], ["Ga", 0.6682, 0.8353, 0.5752], ["Ga", 0.4996, 0.9976, 0.5744], ["Ga", 0.6673, 0.3346, 0.5771], ["Ga", 0.8317, 0.6665, 0.5737], ["Ga", 0.8379, 0.1691, 0.574], ["N", 0.1677, 0.6674, 0.5579], ["N", 0.3364, 0.9992, 0.558], ["N", 0.1702, 0.1658, 0.5579], ["N", 0.3383, 0.5024, 0.5576], ["N", 0.4989, 0.8304, 0.5603], ["N", 0.5014, 0.3318, 0.5601], ["N", 0.6684, 0.6701, 0.5596], ["N", 0.8336, 0.0014, 0.5596], ["N", 0.6682, 0.1682, 0.5612], ["N", 0.8296, 0.4993, 0.5595], ["N", 0.9988, 0.8352, 0.5588], ["N", 0.0034, 0.3373, 0.5586], ["Ga", 0.1672, 0.665, 0.5181], ["Ga", 0.3366, 0.002, 0.5183], ["Ga", 0.1672, 0.1637, 0.518], ["Ga", 0.3373, 0.5032, 0.518], ["Ga", 0.5009, 0.8337, 0.5203], ["Ga", 0.5015, 0.3337, 0.5203], ["Ga", 0.6671, 0.6681, 0.52], ["Ga", 0.8321, 0.9996, 0.52], ["Ga", 0.6666, 0.1677, 0.5208], ["Ga", 0.8308, 0.4993, 0.5199], ["Ga", 0.9969, 0.8329, 0.5186], ["Ga", 0.9973, 0.3331, 0.5183], ["N", 0.0, 0.5, 0.5058], ["N", 0.1667, 0.8333, 0.5058], ["N", 0.0, 0.0, 0.5058], ["N", 0.1667, 0.3333, 0.5058], ["N", 0.3333, 0.6667, 0.5058], ["N", 0.3333, 0.1667, 0.5058], ["N", 0.5, 0.5, 0.5058], ["N", 0.6667, 0.8333, 0.5058], ["N", 0.5, 0.0, 0.5058], ["N", 0.6667, 0.3333, 0.5058], ["N", 0.8333, 0.6667, 0.5058], ["N", 0.8333, 0.1667, 0.5058], ["Ga", 0.0, 0.5, 0.4659], ["Ga", 0.1667, 0.8333, 0.4659], ["Ga", 0.0, 0.0, 0.4659], ["Ga", 0.1667, 0.3333, 0.4659], ["Ga", 0.3333, 0.6667, 0.4659], ["Ga", 0.3333, 0.1667, 0.4659], ["Ga", 0.5, 0.5, 0.4659], ["Ga", 0.6667, 0.8333, 0.4659], ["Ga", 0.5, 0.0, 0.4659], ["Ga", 0.6667, 0.3333, 0.4659], ["Ga", 0.8333, 0.6667, 0.4659], ["Ga", 0.8333, 0.1667, 0.4659], ["N", 0.1667, 0.6667, 0.4529], ["N", 0.3333, 1.0, 0.4529], ["N", 0.1667, 0.1667, 0.4529], ["N", 0.3333, 0.5, 0.4529], ["N", 0.5, 0.8333, 0.4529], ["N", 0.5, 0.3333, 0.4529], ["N", 0.6667, 0.6667, 0.4529], ["N", 0.8333, 1.0, 0.4529], ["N", 0.6667, 0.1667, 0.4529], ["N", 0.8333, 0.5, 0.4529], ["N", 0.0, 0.8333, 0.4529], ["N", 1.0, 0.3333, 0.4529], ["Ga", 0.1667, 0.6667, 0.413], ["Ga", 0.3333, 1.0, 0.413], ["Ga", 0.1667, 0.1667, 0.413], ["Ga", 0.3333, 0.5, 0.413], ["Ga", 0.5, 0.8333, 0.413], ["Ga", 0.5, 0.3333, 0.413], ["Ga", 0.6667, 0.6667, 0.413], ["Ga", 0.8333, 1.0, 0.413], ["Ga", 0.6667, 0.1667, 0.413], ["Ga", 0.8333, 0.5, 0.413], ["Ga", 0.0, 0.8333, 0.413], ["Ga", 1.0, 0.3333, 0.413], ["N", 0.0, 0.5, 0.3999], ["N", 0.1667, 0.8333, 0.3999], ["N", 0.0, 0.0, 0.3999], ["N", 0.1667, 0.3333, 0.3999], ["N", 0.3333, 0.6667, 0.3999], ["N", 0.3333, 0.1667, 0.3999], ["N", 0.5, 0.5, 0.3999], ["N", 0.6667, 0.8333, 0.3999], ["N", 0.5, 0.0, 0.3999], ["N", 0.6667, 0.3333, 0.3999], ["N", 0.8333, 0.6667, 0.3999], ["N", 0.8333, 0.1667, 0.3999], ["Ga", 0.0, 0.5, 0.3601], ["Ga", 0.1667, 0.8333, 0.3601], ["Ga", 0.0, 0.0, 0.3601], ["Ga", 0.1667, 0.3333, 0.3601], ["Ga", 0.3333, 0.6667, 0.3601], ["Ga", 0.3333, 0.1667, 0.3601], ["Ga", 0.5, 0.5, 0.3601], ["Ga", 0.6667, 0.8333, 0.3601], ["Ga", 0.5, 0.0, 0.3601], ["Ga", 0.6667, 0.3333, 0.3601], ["Ga", 0.8333, 0.6667, 0.3601], ["Ga", 0.8333, 0.1667, 0.3601], ["N", 0.1667, 0.6667, 0.347], ["N", 0.3333, 1.0, 0.347], ["N", 0.1667, 0.1667, 0.347], ["N", 0.3333, 0.5, 0.347], ["N", 0.5, 0.8333, 0.347], ["N", 0.5, 0.3333, 0.347], ["N", 0.6667, 0.6667, 0.347], ["N", 0.8333, 1.0, 0.347], ["N", 0.6667, 0.1667, 0.347], ["N", 0.8333, 0.5, 0.347], ["N", 0.0, 0.8333, 0.347], ["N", 1.0, 0.3333, 0.347], ["H", 0.3333, 1.0, 0.3262], ["H", 0.1667, 0.1667, 0.3262], ["H", 0.3333, 0.5, 0.3262], ["H", 0.5, 0.8333, 0.3262], ["H", 0.6667, 0.6667, 0.3262], ["H", 0.6667, 0.1667, 0.3262], ["H", 0.8333, 0.5, 0.3262], ["H", 0.0, 0.8333, 0.3262], ["H", 1.0, 0.3333, 0.3262], ["Ga", 0.9981, 0.4991, 0.9979], ["Ga", 0.1636, 0.8336, 0.9965], ["Ga", 0.9983, 0.9986, 0.0059], ["Ga", 0.1641, 0.3333, 0.9989], ["Ga", 0.3316, 0.6659, 0.0059], ["Ga", 0.3288, 0.1602, 0.9967], ["Ga", 0.4994, 0.499, 0.9992], ["Ga", 0.6643, 0.8318, 0.9976], ["Ga", 0.4912, 0.9955, 0.9981], ["Ga", 0.6637, 0.3317, 0.0057], ["Ga", 0.8262, 0.6631, 0.9965], ["Ga", 0.8345, 0.1693, 0.9984], ["N", 0.1643, 0.6679, 0.0123], ["N", 0.3276, 0.9967, 0.0125], ["N", 0.1666, 0.1664, 0.0128], ["N", 0.332, 0.4988, 0.0134], ["N", 0.4996, 0.8338, 0.0129], ["N", 0.4941, 0.3278, 0.0128], ["N", 0.6652, 0.6673, 0.0126], ["N", 0.8306, 0.9999, 0.0126], ["N", 0.6625, 0.1624, 0.0123], ["N", 0.8315, 0.5003, 0.0126], ["N", 0.9954, 0.8288, 0.0121], ["N", 0.9987, 0.3345, 0.013], ["Ga", 0.165, 0.6672, 0.0526], ["Ga", 0.3323, 0.9996, 0.0518], ["Ga", 0.1685, 0.1681, 0.0528], ["Ga", 0.3333, 0.4987, 0.0532], ["Ga", 0.5016, 0.8349, 0.0529], ["Ga", 0.4975, 0.3322, 0.0529], ["Ga", 0.6672, 0.6672, 0.0519], ["Ga", 0.8315, 0.9999, 0.0528], ["Ga", 0.6661, 0.1647, 0.0527], ["Ga", 0.8346, 0.5018, 0.0527], ["Ga", 0.9995, 0.8309, 0.0525], ["Ga", 1.0, 0.3338, 0.0522], ["N", 0.0, 0.5, 0.066], ["N", 0.1667, 0.8333, 0.066], ["N", 0.0, 0.0, 0.066], ["N", 0.1667, 0.3333, 0.066], ["N", 0.3333, 0.6667, 0.066], ["N", 0.3333, 0.1667, 0.066], ["N", 0.5, 0.5, 0.066], ["N", 0.6667, 0.8333, 0.066], ["N", 0.5, 0.0, 0.066], ["N", 0.6667, 0.3333, 0.066], ["N", 0.8333, 0.6667, 0.066], ["N", 0.8333, 0.1667, 0.066], ["Ga", 0.0, 0.5, 0.1059], ["Ga", 0.1667, 0.8333, 0.1059], ["Ga", 0.0, 0.0, 0.1059], ["Ga", 0.1667, 0.3333, 0.1059], ["Ga", 0.3333, 0.6667, 0.1059], ["Ga", 0.3333, 0.1667, 0.1059], ["Ga", 0.5, 0.5, 0.1059], ["Ga", 0.6667, 0.8333, 0.1059], ["Ga", 0.5, 0.0, 0.1059], ["Ga", 0.6667, 0.3333, 0.1059], ["Ga", 0.8333, 0.6667, 0.1059], ["Ga", 0.8333, 0.1667, 0.1059], ["N", 0.1667, 0.6667, 0.1189], ["N", 0.3333, 1.0, 0.1189], ["N", 0.1667, 0.1667, 0.1189], ["N", 0.3333, 0.5, 0.1189], ["N", 0.5, 0.8333, 0.1189], ["N", 0.5, 0.3333, 0.1189], ["N", 0.6667, 0.6667, 0.1189], ["N", 0.8333, 1.0, 0.1189], ["N", 0.6667, 0.1667, 0.1189], ["N", 0.8333, 0.5, 0.1189], ["N", 0.0, 0.8333, 0.1189], ["N", 1.0, 0.3333, 0.1189], ["Ga", 0.1667, 0.6667, 0.1588], ["Ga", 0.3333, 1.0, 0.1588], ["Ga", 0.1667, 0.1667, 0.1588], ["Ga", 0.3333, 0.5, 0.1588], ["Ga", 0.5, 0.8333, 0.1588], ["Ga", 0.5, 0.3333, 0.1588], ["Ga", 0.6667, 0.6667, 0.1588], ["Ga", 0.8333, 1.0, 0.1588], ["Ga", 0.6667, 0.1667, 0.1588], ["Ga", 0.8333, 0.5, 0.1588], ["Ga", 0.0, 0.8333, 0.1588], ["Ga", 1.0, 0.3333, 0.1588], ["N", 0.0, 0.5, 0.1718], ["N", 0.1667, 0.8333, 0.1718], ["N", 0.0, 0.0, 0.1718], ["N", 0.1667, 0.3333, 0.1718], ["N", 0.3333, 0.6667, 0.1718], ["N", 0.3333, 0.1667, 0.1718], ["N", 0.5, 0.5, 0.1718], ["N", 0.6667, 0.8333, 0.1718], ["N", 0.5, 0.0, 0.1718], ["N", 0.6667, 0.3333, 0.1718], ["N", 0.8333, 0.6667, 0.1718], ["N", 0.8333, 0.1667, 0.1718], ["Ga", 0.0, 0.5, 0.2117], ["Ga", 0.1667, 0.8333, 0.2117], ["Ga", 0.0, 0.0, 0.2117], ["Ga", 0.1667, 0.3333, 0.2117], ["Ga", 0.3333, 0.6667, 0.2117], ["Ga", 0.3333, 0.1667, 0.2117], ["Ga", 0.5, 0.5, 0.2117], ["Ga", 0.6667, 0.8333, 0.2117], ["Ga", 0.5, 0.0, 0.2117], ["Ga", 0.6667, 0.3333, 0.2117], ["Ga", 0.8333, 0.6667, 0.2117], ["Ga", 0.8333, 0.1667, 0.2117], ["N", 0.1667, 0.6667, 0.2247], ["N", 0.3333, 1.0, 0.2247], ["N", 0.1667, 0.1667, 0.2247], ["N", 0.3333, 0.5, 0.2247], ["N", 0.5, 0.8333, 0.2247], ["N", 0.5, 0.3333, 0.2247], ["N", 0.6667, 0.6667, 0.2247], ["N", 0.8333, 1.0, 0.2247], ["N", 0.6667, 0.1667, 0.2247], ["N", 0.8333, 0.5, 0.2247], ["N", 0.0, 0.8333, 0.2247], ["N", 1.0, 0.3333, 0.2247], ["H", 0.3333, 1.0, 0.2455], ["H", 0.1667, 0.1667, 0.2455], ["H", 0.3333, 0.5, 0.2455], ["H", 0.5, 0.8333, 0.2455], ["H", 0.6667, 0.6667, 0.2455], ["H", 0.6667, 0.1667, 0.2455], ["H", 0.8333, 0.5, 0.2455], ["H", 0.0, 0.8333, 0.2455], ["H", 1.0, 0.3333, 0.2455], ["O", 0.3156, 0.1451, 0.9599], ["O", 0.539, 0.8288, 0.9017], ["O", 0.2503, 0.505, 0.7873], ["Nd", 0.9513, 0.7281, 0.7924], ["Nd", 0.4748, 0.6653, 0.6373], ["Nd", 0.7038, 0.3921, 0.7594], ["O", 0.8308, 0.5307, 0.6945], ["O", 0.7209, 0.658, 0.82], ["Nd", 0.2311, 0.3765, 0.8633], ["Nd", 0.9101, 0.0408, 0.8186], ["Nd", 0.4492, 0.3093, 0.6367], ["O", 0.4218, 0.827, 0.6624], ["O", 0.3428, 0.155, 0.8946], ["O", 0.344, 0.8981, 0.8534], ["O", 0.6694, 0.8427, 0.6131], ["O", 0.3052, 0.9121, 0.7124], ["O", 0.1373, 0.268, 0.9048], ["O", 0.8701, 0.1957, 0.6106], ["O", 0.3449, 0.6407, 0.8706], ["Nd", 0.3821, 0.7541, 0.7083], ["Nd", 0.6249, 0.4244, 0.8291], ["O", 0.2691, 0.7378, 0.9126], ["O", 0.7652, 0.9098, 0.854], ["Nd", 0.0422, 0.7464, 0.7065], ["Nd", 0.9476, 0.044, 0.8909], ["Nd", 0.6837, 0.0672, 0.6387], ["O", 0.0215, 0.0249, 0.6093], ["O", 0.3881, 0.5648, 0.9186], ["O", 0.5033, 0.3587, 0.6886], ["O", 0.8154, 0.6552, 0.9599], ["O", 0.5883, 0.2601, 0.865], ["Si", 0.3804, 0.6904, 0.9034], ["Nd", 0.6199, 0.678, 0.7823], ["Nd", 0.0094, 0.3451, 0.9333], ["Nd", 0.6392, 0.5721, 0.7069], ["O", 0.2395, 0.157, 0.7425], ["O", 0.8446, 0.68, 0.6106], ["O", 0.8468, 0.8818, 0.7811], ["Nd", 0.4867, 0.1416, 0.6993], ["Si", 0.5175, 0.2498, 0.8949], ["Nd", 0.839, 0.3253, 0.8688], ["O", 0.4736, 0.9799, 0.9616], ["O", 0.0299, 0.8647, 0.8299], ["O", 0.4934, 0.5013, 0.6097], ["O", 0.9874, 0.4916, 0.9017], ["O", 0.5313, 0.1743, 0.7447], ["O", 0.5539, 0.4027, 0.9069], ["Nd", 0.1425, 0.6756, 0.8642], ["Si", 0.2988, 0.6742, 0.7914], ["O", 0.0482, 0.2081, 0.7829], ["O", 0.8464, 0.5351, 0.8556], ["Nd", 0.2547, 0.0468, 0.8462], ["O", 0.0536, 0.2607, 0.7153], ["O", 0.3688, 0.3274, 0.8355], ["O", 0.5343, 0.4322, 0.7851], ["O", 0.8151, 0.4613, 0.7991], ["Si", 0.7501, 0.8661, 0.6901], ["Nd", 0.3344, 0.3276, 0.933], ["O", 0.0662, 0.8508, 0.7521], ["Nd", 0.6396, 0.6649, 0.9328], ["O", 0.2922, 0.3997, 0.6529], ["O", 0.0448, 0.7778, 0.6568], ["O", 0.6299, 0.8305, 0.7125], ["Nd", 0.317, 0.9762, 0.9286], ["Nd", 0.8711, 0.5278, 0.6409], ["Nd", 0.3102, 0.9872, 0.7592], ["O", 0.2944, 0.0841, 0.7999], ["O", 0.919, 0.396, 0.75], ["O", 0.8335, 0.1743, 0.9618], ["Nd", 0.2838, 0.9179, 0.6407], ["Nd", 0.2967, 0.2843, 0.7887], ["O", 0.0767, 0.8149, 0.8889], ["O", 0.7348, 0.6109, 0.7496], ["O", 0.8395, 0.164, 0.9023], ["O", 0.3253, 0.1278, 0.609], ["Nd", 0.9873, 0.6666, 0.9298], ["O", 0.9993, 0.5096, 0.9616], ["O", 0.6811, 0.7204, 0.6699], ["O", 0.5568, 0.1532, 0.9146], ["O", 0.4988, 0.4865, 0.9633], ["O", 0.3704, 0.5165, 0.7174], ["O", 0.6671, 0.3476, 0.615], ["O", 0.1698, 0.3342, 0.9626], ["O", 0.7995, 0.9887, 0.6675], ["Nd", 0.2667, 0.3041, 0.6965], ["O", 0.9852, 0.414, 0.6594], ["O", 0.135, 0.5983, 0.71], ["O", 0.8894, 0.8744, 0.7043], ["O", 0.3269, 0.1024, 0.665], ["Nd", 0.1543, 0.4612, 0.7426], ["O", 0.1592, 0.6699, 0.8049], ["Nd", 0.86, 0.7441, 0.8625], ["Nd", 0.9832, 0.3869, 0.8026], ["Nd", 0.8945, 0.8646, 0.6383], ["O", 0.0078, 0.5173, 0.6081], ["O", 0.6601, 0.8409, 0.9609], ["Nd", 0.5248, 0.8559, 0.8512], ["O", 0.1465, 0.8325, 0.9599], ["O", 0.2939, 0.6124, 0.6088], ["O", 0.8292, 0.1978, 0.8271], ["O", 0.8291, 0.8076, 0.9064], ["O", 0.4836, 0.9825, 0.6114], ["O", 0.07, 0.4336, 0.8477], ["O", 0.4488, 0.7446, 0.8082], ["Nd", 0.8925, 0.345, 0.7004], ["Nd", 0.999, 0.0318, 0.7457], ["O", 0.3268, 0.743, 0.7606], ["Nd", 0.0977, 0.3852, 0.627], ["Nd", 0.6566, 0.0229, 0.9332], ["O", 0.0804, 0.132, 0.8525], ["O", 0.6853, 0.1885, 0.6777]]}, "definitions": "The barrier for holes is the channel's valence edge less the insulator's, and that for electrons is the insulator's conduction edge less the channel's. By our own rule, the glass's valence edge passes over one filled level for every 20 anions, which in oxides usually puts it 0.2 to 0.7 eV under the highest, and with nitrogen can put it further. Its conduction edge passes over up to as many empty levels that are spread over fewer than ten atoms.", "run_times": ["r²SCAN and HSE06 on the channel's crystal in our DFT code (4 atoms): 11 s on 16 vCPUs (Intel Xeon).", "melt, quench and vibrations of the glass with PET-MAD, 6 runs (97 atoms): 2,297 to 3,322 s each on 4 vCPUs (AMD EPYC).", "r²SCAN relaxation of the glass in our DFT code, 6 runs (97 atoms): 269 to 788 s each on 16 vCPUs (Intel Xeon).", "levels of the glass in our DFT code, once with HSE06 and twice with dielectric-dependent PBE0, 6 runs (97 atoms): 354 to 674 s each on 16 vCPUs (Intel Xeon).", "melt and quench of the insulator on the channel with PET-MAD, 10 runs (279 atoms): 1,305 to 2,362 s each on 16 vCPUs (AMD EPYC).", "r²SCAN relaxation of the stack in our DFT code, 10 runs (369 atoms): 672 to 2,217 s each on 16 vCPUs (Intel Xeon)."]}